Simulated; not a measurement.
{"formula": "Ba2Mg2MnF10", "space_group": "C2/m", "property": "electronic permittivity and Born charges", "method": {"name": "HSE06 perturbation theory, with the ions held, on the structure from r²SCAN+U (U = 1.7 eV on Mn), in its magnetic order", "program": "dft", "known_error": "In our tests of HSE06 on 15 magnetic insulators, beside four in which it gave no value or didn't finish, the electronic permittivity was typically 6% from the measured one, and no crystal's mean error was much over 10%, except in two compounds of Eu, whose values were 20 and 51% too high."}, "notes": ["The indices and the reflectance, at normal incidence, hold well below the gap and above the vibrations, and the polarisability is by Clausius and Mossotti's relation. A single permittivity is a mean over directions, and the single index and the reflectance follow from the mean electronic permittivity. The principal indices are listed lowest first, and the birefringence is their spread.", "Tensors have x along a and y in the plane of a and b, and a Born tensor is that of the atom at its site's listed position, with a row for each direction of the field. An element's sites are numbered in the structure's order.", "The structure's stability wasn't tested in HSE06.", "The remaining notes are on the crystal's structure and ground state.", "In our tests on five chlorides and bromides, the gap in r²SCAN with a U was up to 1.5 eV too narrow. We have tested no fluoride, whose gap may be several eV too narrow.", "r²SCAN+U can choose the wrong magnetic order, or give one to a crystal that really has none."], "caution": "The crystal's structure or ground state is in some doubt; see the notes after the results.", "values": {"electronic_permittivity": 2.23, "refractive_index": 1.49, "principal_refractive_indices": [1.488, 1.495, 1.498], "birefringence": 0.01, "reflectance_below_the_gap": 0.039, "electronic_polarisability_Å3_per_formula_unit": 14.3, "electronic_permittivity_tensor": [[2.24, 0, 0], [0, 2.24, 0], [0, 0, 2.21]], "born_charges_e": [{"site": "Ba1", "mean": 2.63, "tensor": [[2.64, 0, -0.04], [0, 2.64, 0], [-0.08, 0, 2.6]]}, {"site": "Ba2", "mean": 2.64, "tensor": [[2.62, 0, -0.1], [0, 2.67, 0], [-0.07, 0, 2.62]]}, {"site": "Mg1", "mean": 2.04, "tensor": [[2.12, 0, -0.02], [0, 2.05, 0], [-0.02, 0, 1.96]]}, {"site": "Mg2", "mean": 2.01, "tensor": [[1.89, 0, 0.02], [0, 2.1, 0], [0.02, 0, 2.05]]}, {"site": "Mn", "mean": 2.29, "tensor": [[2.41, 0, 0.09], [0, 2.24, 0], [0.11, 0, 2.21]]}, {"site": "F1", "mean": -1.15, "tensor": [[-1.11, 0.05, -0.01], [0.06, -1.19, -0.03], [-0.03, -0.01, -1.14]]}, {"site": "F2", "mean": -1.22, "tensor": [[-1.43, 0, -0.12], [0, -1.29, 0], [-0.15, 0, -0.93]]}, {"site": "F3", "mean": -1.07, "tensor": [[-1.14, 0, 0.07], [0, -1.04, 0], [0.05, 0, -1.04]]}, {"site": "F4", "mean": -1.16, "tensor": [[-1.13, 0, -0.03], [0, -1.24, 0], [-0.02, 0, -1.12]]}, {"site": "F5", "mean": -1.19, "tensor": [[-1.0, 0, -0.03], [0, -1.2, 0], [-0.02, 0, -1.37]]}, {"site": "F6", "mean": -1.1, "tensor": [[-0.8, 0, -0.03], [0, -1.0, 0], [-0.02, 0, -1.49]]}, {"site": "F7", "mean": -1.12, "tensor": [[-1.2, -0.03, -0.01], [-0.01, -1.06, 0], [-0.01, 0.01, -1.1]]}, {"site": "F8", "mean": -1.24, "tensor": [[-1.33, 0.22, 0.11], [0.23, -1.31, -0.05], [0.13, -0.06, -1.07]]}]}, "structure": {"cell": {"a": 18.447, "b": 5.895, "c": 8.14, "beta": 111.19}, "sites": [["Ba", "4i", 0.1176, 0, 0.7242], ["Ba", "4i", 0.2141, 0, 0.3006], ["Mg", "4g", 0, 0.2442, 0], ["Mg", "4i", 0.3235, 0, 0.9909], ["Mn", "4i", 0.4245, 0, 0.556], ["F", "4e", 0.25, 0.25, 0], ["F", "4h", 0, 0.2617, 0.5], ["F", "4i", 0.0208, 0, 0.1757], ["F", "4i", 0.2692, 0, 0.7398], ["F", "4i", 0.363, 0, 0.2513], ["F", "4i", 0.4772, 0, 0.8289], ["F", "8j", 0.1091, 0.245, 0.0154], ["F", "8j", 0.1574, 0.2512, 0.4871]], "relaxed_in": "r²SCAN+U (U = 1.7 eV on Mn)", "starting_structure": "a calculated one from the Materials Project"}, "ground_state": {"method": "r²SCAN+U", "program": "dft", "energy_above_hull_meV_per_atom": 0, "magnetic_order": "ferromagnetic", "kind_of_order_is_decided_in_this_method": false}, "notes_on_the_results": {"notes": ["The remaining notes are on the crystal's structure and ground state.", "The magnetic order is undecided, since the lowest states are too close to rank with confidence.", "The gap depends on the order: in r²SCAN+U and on the same k-points, another state, with opposed spins and no net moment, has a gap that is 0.21 eV wider."]}, "run_times": {"this_property": ["HSE06 single point (30 atoms, 9 k-points, spin-polarised): 25 s on 16 vCPUs (AMD EPYC).", "HSE06 DFPT permittivity and Born charges with their ground state (30 atoms, 9 k-points, further k-points of its own for the field's response, spin-polarised): 5.3 min on 32 vCPUs (Intel Xeon).", "Together these used 2.9 vCPU-hours."]}}